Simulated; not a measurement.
{"formula": "Ca2Pt", "space_group": "P-62m", "property": "optical response and colour of a metal", "method": {"name": "r²SCAN", "program": "dft", "known_error": "In our tests on 21 metals, its reflectance near 633 nm missed the measured one by 4 percentage points in the median, but by 19 to 28 in copper, TiN and AuAl₂, and in an earlier test by 38 in VN."}, "notes": ["The spectrum is that of independent particles, without local fields or spin–orbit coupling. The free electrons' damping isn't calculated, but taken as 0.1 eV. The transitions between bands are smeared by 0.1 eV, and their lifetimes, which would smooth peaks and dips, are left out.", "A reflectance is a flat surface's at normal incidence, and the colour is that of its mirror reflection in daylight. They and ε are means over polarisations. The film is free-standing and has that mean ε, and the sunlight is AM1.5G. The sphere is far smaller than the wavelength, and a value for a range is a mean over photon energy. The dip is the lowest clear local minimum from 390 to 750 nm, and its place is only rough.", "The lowest plasmon is taken as the first energy at which ε₁ rises through zero with an ε₂ under 2, or under 5 if that zero is sharp. The strongest peak of energy loss can lie far higher. Over 8 eV ε₁ often grazes zero, so the plasmon can be many eV wide, and another zero could have counted. Its energy hasn't been tested against measurement."], "caution": "The crystal's structure or ground state is in some doubt; see the notes after the results.", "structure": {"cell": {"a": 7.803, "c": 4.39}, "sites": [["Ca", "3f", 0.4109, 0, 0], ["Ca", "3g", 0.7426, 0, 0.5], ["Pt", "1a", 0, 0, 0], ["Pt", "2d", "1/3", "2/3", 0.5]], "relaxed_in": "r²SCAN", "starting_structure": "a calculated one from the Alexandria database"}, "values": {"unscreened_plasma_energy_of_free_electrons_eV": 2.42, "polarisation_of_plasmon_and_onset": "none, as they are those of the mean ε", "lowest_plasmon_eV": 9.71, "interband_onset_eV": null, "reflectance_percent": {"450 nm": 35, "550 nm": 60, "633 nm": 63, "650 nm": 62}, "permittivity_at_633_nm": {"ε1": -8.1, "ε2": 13}, "dip_in_reflectance": {"wavelength_nm": 390, "reflectance_percent": 29}, "interband_ε2": {"0.5 eV": 41, "0.75 eV": 37, "1 eV": 39, "1.25 eV": 33, "1.5 eV": 24, "2 eV": 12, "3 eV": 5.4, "5 eV": 5.9}, "plasmonic_quality_−ε1/ε2_at_633_nm": 0.64, "colour_CIELAB": {"L*": 81, "a*": -4, "b*": 23, "C*": 23}, "sunlight_absorbed_by_an_opaque_piece_percent": 42, "daylight_through_a_10_nm_film_percent": 44, "width_of_hyperbolic_range_eV": 0.0, "absorption_of_a_small_sphere_in_water_um2_per_um3": {"400 to 700 nm": 34, "700 to 1350 nm": 5.3}, "mean_interband_ε2_from_800_to_2500_nm": 35}, "ground_state": {"method": "r²SCAN", "program": "dft", "energy_above_hull_meV_per_atom": 20, "magnetic_order": "none"}, "notes_on_the_results": {"notes": ["The free electrons' plasma energy is 2.42 eV (2.4 across c and 2.5 along c). The mean ε₁ first rises through zero at 0.41 eV, but with an ε₂ of 53 that is too damped to count as a plasmon. The lowest zero that is sharp, or has little loss, is the plasmon at 9.71 eV.", "Up to 8 eV, the mean ε₂ of the transitions between bands has local peaks of 6.8 at 3.6 eV and 6.9 at 4.7 eV. It is already over 1 at 0.3 eV, the lowest energy that is looked at, so no onset is given. A clear window, in which it stays under 1 just above the plasmon, is looked for only where the plasmon lies under 5 eV.", "At 633 nm, depending on the polarisation, it reflects 60% across c and 68% along c, a contrast of 9 points by the unrounded values.", "Between 0.5 and 5 eV, a small sphere of it in water absorbs with its most prominent peak at 2.58 eV, where its cross-section for each volume is 52 μm² per μm³ and ε is −2.3 + 4.3i for the polarisation that absorbs most. By 5 eV that cross-section has risen further, to 79. The sphere's plasmon needs ε₁ near −3.5 and a small ε₂.", "From 3.65 eV to 4.02 eV, ε₁ is negative for one polarisation and positive for another, and that is the widest of several such stretches. But to count as hyperbolic it has to be larger in size than ε₂ in both, and no such range is 0.05 eV wide. Within that stretch it comes nearest at 3.84 eV, where ε is −1.1 + 6.3i across c and 1.5 + 5.0i along c.", "The remaining notes are on the crystal's structure and ground state.", "Another structure of this formula, one built by analogy with a form of Yb₂Pt, in space group Pnma, lies 8 meV per atom below the crystal."]}, "run_times": {"this_property": ["r²SCAN single point with independent-particle optics (9 atoms, 360 k-points, 167 bands, k·p interpolation between the k-points): 2.1 min on 4 vCPUs (AMD EPYC)."]}}